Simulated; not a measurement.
{"formula": "CaCu2AgAl2", "space_group": "Cmmm", "property": "electric field gradients and quadrupole couplings", "method": {"name": "r²SCAN", "program": "dft", "known_error": "In our tests on 74 crystals, 83 quadrupole couplings of various elements lay typically 10% from the measured ones, and within 25% four times in five, though small ones can be far off."}, "notes": ["The gradients are for atoms at rest. Vzz is the tensor's principal value of largest size. A coupling is the size of eQVzz/h, for the isotope's tabulated quadrupole moment Q (Stone, IAEA, INDC(NDS)-0833, 2021)."], "caution": "Some of these results are doubtful; see the notes after them.", "values": {"sites": {"Ca": {"Vzz_1e21_V_per_m2": -1.08, "asymmetry": 0.84, "isotope": "43Ca", "quadrupole_coupling_size_MHz": 1.06, "highest_NQR_line_MHz": 0.21}, "Cu": {"Vzz_1e21_V_per_m2": -2.22, "asymmetry": 0.7, "Vzz_axis": "towards a neighbouring Cu", "isotope": "63Cu", "quadrupole_coupling_size_MHz": 11.8, "highest_NQR_line_MHz": 6.36}, "Ag": {"Vzz_1e21_V_per_m2": 10.1, "asymmetry": 0.61}, "Al": {"Vzz_1e21_V_per_m2": -2.14, "asymmetry": 0.7, "isotope": "27Al", "quadrupole_coupling_size_MHz": 7.6, "highest_NQR_line_MHz": 2.11}}}, "structure": {"cell": {"a": 5.131, "b": 9.854, "c": 4.089}, "sites": [["Ca", "2a", 0, 0, 0], ["Cu", "4f", 0.25, 0.25, 0.5], ["Ag", "2c", 0.5, 0, 0.5], ["Al", "4i", 0, 0.3125, 0]], "relaxed_in": "r²SCAN", "starting_structure": "a calculated one from the Open Quantum Materials Database"}, "ground_state": {"method": "r²SCAN", "program": "dft", "energy_above_hull_meV_per_atom": 47, "magnetic_order": "none"}, "notes_on_the_results": {"notes": ["By Löwdin's projections, Cu's d orbitals hold 9.73 electrons, and dxy + dx²−y² − (dxz + dyz)/2 − dz² is 0.00, with z along the axis of Vzz. These counts move charge from anions to cations, so they compare only between sites with like neighbours, and to about 0.03 electron. A positive imbalance makes Vzz more positive, but uneven p orbitals, which aren't counted, often outweigh it.", "At Ca, Ag and Al, a coarser mesh of k-points may change the gradient by up to a quarter, or by 0.04 × 10²¹ V/m² where it is small.", "Where the asymmetry is near 1, Vzz's sign and axis say little."]}, "run_times": {"this_property": ["r²SCAN single point with electric field gradients, 2 runs (6 atoms): 10 s (1,920 k-points) and 19 s (4,032 k-points) on 16 vCPUs (AMD EPYC).", "r²SCAN single point (6 atoms, 864 k-points): 21 s on 4 vCPUs (AMD EPYC).", "Together these used 9.1 vCPU-minutes."]}}